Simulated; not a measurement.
{"formula": "CoTiO3", "space_group": "R-3", "property": "the optical frequencies, with the atoms that move in each", "method": {"name": "lattice dynamics at Γ, starting from the crystal as relaxed in HSEsol", "program": "our DFT code", "run_in": "HSEsol", "as_run": ["Our DFT code calculated the vibrations at Γ by perturbation theory in HSEsol, for the relaxed crystal, in its magnetic order. The force constants come from a coarser k-mesh than usual, on which soft polar vibrations come out too soft."], "in_general": "The harmonic frequencies at the zone centre of the primitive cell are calculated in the ground state's own method and magnetic order, for a metal or an insulator. They leave out the longitudinal shift, anharmonicity and the rest of the zone, so they can't show that a crystal is stable. Against 15 or more crystals' measurements, r²SCAN's and HSE06's highest frequency was typically 2 or 3% off, more if soft. Our DFT code gives the force constants, or VASP the forces on displaced atoms, from which our own scripts take them. The scripts impose the crystal's symmetry and the acoustic sum rule, and find the modes."}, "notes": ["Our DFT code calculated the vibrations at Γ by perturbation theory in HSEsol, for the relaxed crystal, in its magnetic order. The force constants come from a coarser k-mesh than usual, on which soft polar vibrations come out too soft."], "values": {"lowest_optical_vibration_at_Γ_in_cm⁻¹": 174, "highest_vibration_at_Γ_without_the_longitudinal_shift_in_cm⁻¹": 723}, "structure": {"cell": {"a": 5.016, "c": 13.736}, "sites": [["Co", "6c", 0, 0, 0.1441], ["Ti", "6c", 0, 0, 0.3547], ["O", "18f", 0.0185, 0.3719, 0.9208]], "relaxed_in": "HSEsol", "starting_structure": "a measured one from the Crystallography Open Database"}, "notes_on_the_results": {"notes": ["Optical vibrations at Γ in cm⁻¹, each with the element that has the largest share of its kinetic energy: 174 (87% Co), 218 (×2, 89% Co), 238 (×2, 48% Co), 244 (52% Co), 252 (86% Ti), 280 (×2, 94% O), 310 (×2, 76% O), 347 (×2, 53% Ti), 393 (99% O), 396 (59% O), 432 (×2, 93% O), 480 (×2, 68% O), 493 (99% O), 515 (70% O), 527 (×2, 87% O), 623 (×2, 88% O), 709 (96% O), 723 (99% O). In a polar crystal these are the transverse frequencies.", "Each element's frequency in cm⁻¹, if one of its atoms moved in every primitive cell, all in step, with the other atoms held, as a root mean square over sites and directions: Co 218, Ti 349 and O 468. The root mean square of all the frequencies at Γ, with the three acoustic ones as zero, is 407 cm⁻¹."]}, "run_times": {"this_calculation": ["Our DFT code, HSEsol DFPT Γ-point phonons with their ground state (20 atoms, 25 k-points, spin-polarised): 1.9 h on 16 vCPUs (AMD EPYC)."]}}